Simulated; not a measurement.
{"formula": "Ca2Au5Ge3", "space_group": "Ibam", "property": "orbital make-up of the electronic states", "method": {"name": "r²SCAN, with Löwdin's projections of the states", "program": "our DFT code", "known_error": "In our tests on 61 crystals, our DFT code and VASP agreed within 0.05 eV on a centre and 1 point on a share nine times in ten, but another choice of orbitals often changes a share by 10 to 60% of itself, and typically moves a centre by 0.1 eV, or by 0.3 for an early metal's d and 0.7 for a metal's p."}, "notes": ["Our DFT code projects the states on free atoms' orbitals, made orthogonal by Löwdin's method, and our own script averages over energy, so counts and shares are approximate.", "A shell's centre is the mean energy of the middle 80% of its filled states, over all its element's atoms, and its marks are the means around their 10% and 90% points. Its count includes its share of the bonds, so a formally empty shell has one too.", "Energies are from the Fermi level, and states are counted down to −12 eV, or −17 for Ge 4s and Ge 4p. A shell may have gaps between its marks, so its centre is a mean and needn't be a level. Weight in a distant band can pull a mark far out, and the centre too.", "Densities of states are of both spins, and are converged to about 5%, except beside narrow peaks and in dips. Those at the Fermi level are averaged over about 0.1 eV, so beside a steep edge they take in its tail.", "The rest of the states lies in shells that aren't named, such as most elements' outer s, or in no orbital, as between the atoms. Most metals' empty p shells aren't projected on, so their neighbours' counts and shares take in part of that weight.", "The empty d shell of Ca is projected on for the shares, and not for the counts.", "The d shell of Ca is wide enough to take in part of the neighbours' states, so its weight at the Fermi level can be too high.", "These states are calculated without spin–orbit coupling, which would split Au 5d."], "values": {"filled_shells": {"Au 5d": {"electrons_per_atom": 9.7, "centre_eV": -4.99, "lower_mark_eV": -6.3, "upper_mark_eV": -3.2}, "Ge 4s": {"electrons_per_atom": 1.7, "centre_eV": -8.83, "lower_mark_eV": -10.9, "upper_mark_eV": -2.3}, "Ge 4p": {"electrons_per_atom": 3.3, "centre_eV": -3.53, "lower_mark_eV": -6.7, "upper_mark_eV": -0.5}}, "states_at_the_fermi_level_per_eV_per_atom": 0.34, "mean_states_per_eV_per_atom_in_ranges_from_the_fermi_level": {"−1.5 to 0 eV": 0.38, "−0.3 to 0 eV": 0.38, "0 to 0.3 eV": 0.37, "0 to 1.5 eV": 0.32}, "shares_at_the_fermi_level_percent": {"Ge 4p": 42, "Ca 3d": 17, "Au 5d": 16, "Ge 4s": 5, "the rest": 20}, "states_at_the_fermi_level_per_eV_per_atom_of_its_element": {"Ca 3d": 0.29, "Au 5d": 0.11, "Ge 4s": 0.056, "Ge 4p": 0.48}}, "structure": {"cell": {"a": 11.018, "b": 12.196, "c": 6.146}, "sites": [["Ca", "8j", 0.2366, 0.1316, 0], ["Au", "4a", 0, 0, 0.25], ["Au", "8g", 0, 0.2556, 0.25], ["Au", "8j", 0.1519, 0.3945, 0], ["Ge", "4b", 0.5, 0, 0.25], ["Ge", "8j", 0.1266, 0.8696, 0]], "relaxed_in": "r²SCAN", "starting_structure": "a calculated one from the Alexandria database"}, "ground_state": {"method": "r²SCAN", "program": "our DFT code", "energy_above_hull_meV_per_atom": 42, "magnetic_order": "none"}, "notes_on_the_results": {"notes": ["Within 1.5 eV of the Fermi level the density of states, per eV and atom and averaged over about 0.1 eV, is highest (0.45) at −0.30 eV. Within 1.5 eV of the Fermi level it is lowest (0.26) at +1.30 eV."]}, "run_times": {"this_property": ["Our DFT code, r²SCAN single point with density of states, 2 runs (20 atoms, 7×7×7 k-mesh, 12×12×12 k-mesh for the density of states): 3.5 min each on 16 vCPUs (Intel Xeon).", "Of these, the runs added for the analysis of the shells (methods run: r²SCAN) used 57 vCPU-minutes.", "Of these, the runs added for the analysis of the Fermi level (methods run: r²SCAN) used 55 vCPU-minutes.", "A calculation may also rest on runs that weren't added for it."]}}